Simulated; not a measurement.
{"formula": "VO(SO4)·6H2O", "space_group": "P-1", "property": "magnetic ground state among collinear orders", "method": {"name": "r²SCAN+U+rVV10 (U = 1 eV on V)", "program": "dft", "known_error": "On oxides and halides with a U in our tests, it told rightly whether a magnet has a net moment or is an antiferromagnet in 158 of 184, missed measured ordered moments by 0.3 μB on average, and gave an order to 10 of 11 that really have none. Its competing phases and elements may have used any of our builds. Put on one zero, their energies agreed within 0.13 meV per atom in nine of ten, but about one magnetic run in fifty ended in another state."}, "notes": ["The moments are spins alone, and a site's is that within a sphere whose radius is about 0.4 of its atom's shortest bond.", "A label such as O2 counts that element's sites, in the structure's order.", "A U can give moments to a compound with one d electron that really has none, as it does the metal SrVO₃, and VO₂, whose ions really pair."], "caution": "Some of these results are doubtful; see the notes after them.", "structure": {"cell": {"a": 6.136, "b": 7.345, "c": 9.879, "alpha": 93.13, "beta": 102.72, "gamma": 94.18}, "sites": [["V", "2i", 0.0795, 0.2705, 0.2919], ["H", "2i", -0.0098, 0.9535, 0.1476], ["H", "2i", 0.121, 0.4269, 0.6809], ["H", "2i", 0.1413, 0.6311, 0.3854], ["H", "2i", 0.1773, 0.3132, 0.0341], ["H", "2i", 0.1932, 0.5144, 0.0979], ["H", "2i", 0.2601, -0.0027, 0.1868], ["H", "2i", 0.2155, 0.9117, 0.4772], ["H", "2i", 0.2903, 0.7418, 0.9064], ["H", "2i", 0.336, 0.8682, 0.7859], ["H", "2i", 0.3961, 0.8771, 0.3888], ["H", "2i", 0.4913, 0.4379, 0.3169], ["H", "2i", 0.5171, 0.2775, 0.4254], ["S", "2i", 0.4339, 0.2292, 0.8251], ["O", "2i", 0.0302, 0.5277, 0.3443], ["O", "2i", 0.0624, 0.1613, 0.4252], ["O", "2i", 0.1148, 0.0506, 0.1666], ["O", "2i", 0.1308, 0.3896, 0.1052], ["O", "2i", 0.2492, 0.7573, 0.8049], ["O", "2i", 0.2499, 0.1881, 0.8955], ["O", "2i", 0.312, 0.8219, 0.4523], ["O", "2i", 0.3557, 0.7075, 0.073], ["O", "2i", 0.3768, 0.3679, 0.7234], ["O", "2i", 0.4124, 0.3389, 0.3552], ["O", "2i", 0.4733, 0.0566, 0.748]], "relaxed_in": "r²SCAN+U+rVV10 (U = 1 eV on V)", "starting_structure": "a measured one from the Crystallography Open Database"}, "values": {"magnetic_order": "ferromagnetic", "kind_of_order_is_decided_in_this_method": false, "net_moment_μB_per_formula_unit": 1.0, "magnetisation_T": 0.054, "site_moments_μB": {"V": 0.73, "O2": -0.13}}, "ground_state": {"method": "r²SCAN+U+rVV10", "program": "dft", "energy_above_hull_meV_per_atom": 1}, "notes_on_the_results": {"notes": ["The lowest orders that were compared lie within 1 meV per magnetic atom of each other, so in this method the crystal would order only below about 10 K, if at all, unless other pairs of spins couple more strongly.", "Its volume ends 5% smaller than in the measured structure from which it began. The calculation leaves out thermal and zero-point expansion.", "The magnetic order is undecided, since the lowest states are too close to rank with confidence. One of them has opposed spins and no net moment, and the values are for another.", "This is the lowest state found from 17 collinear starts. With the full k-points, and relaxed only where that promised a gain, the best other state, in which the share of V–V pairs that are opposed is all at 5.47 Å, all at 6.05 Å and none at 6.14 Å, lies within 0.1 meV per V of it. The gap depends on the order: in r²SCAN+U+rVV10 and on the same k-points, another state, with opposed spins and no net moment, has a gap that is 0.06 eV wider.", "The electrons with a U may settle in several states, and this is the lowest that a search found in this cell."]}}